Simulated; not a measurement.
{"formula": "Ti3Ni4", "space_group": "R-3", "property": "surface energy and work function", "of": {"face": "(1 0 -1 1)", "terminations": ["Ti, with Ni at 0.21 Å beneath it as cut", "Ti, with Ni at 0.09 Å beneath it as cut"]}, "method": {"name": "r²SCAN on a slab", "program": "dft", "known_error": "In our r²SCAN tests, work functions were 0.2 eV too low on average and up to 0.7 (37 faces of 16 crystals), and five elements' mean surface energies within 21% of measurement; compounds' are untested."}, "notes": ["The slab has no spin, so any moment that Ni would take up at the face is left out.", "The surface stress is rough: in our test on one face of a metal, it went from 0.8 to 1.9 N/m with the mesh and the thickness.", "The slab's two sides differ, so its energy and stress are their means, and any pair of numbers is in the order of the terminations.", "The slab is bare and stoichiometric. A learned potential (PET-OMat) chose its cut and starting positions, from which r²SCAN relaxed it, with its middle held. A reconstruction may have been missed, and no other thickness was tried."], "values": {"mean_surface_energy_J_per_m2": 2.36, "work_function_eV": [3.93, 3.87], "mean_tensile_surface_stress_averaged_over_directions_N_per_m": 1.8, "outer_atoms_move_out_from_slab_middle_A": [{"Ti": -0.11}, {"Ti": -0.15}]}, "structure": {"cell": {"a": 11.158, "c": 5.004}, "sites": [["Ti", "18f", 0.0427, 0.2193, 0.2181], ["Ni", "3a", 0, 0, 0], ["Ni", "3b", 0, 0, 0.5], ["Ni", "18f", 0.0524, 0.2649, 0.7072]], "relaxed_in": "r²SCAN", "starting_structure": "a calculated one from the Materials Project", "slab": {"atoms": 42, "thickness_A": 13.3, "surface_cell": {"a": 6.65, "b": 6.65, "gamma": 113.9}}}, "ground_state": {"method": "r²SCAN", "program": "dft", "energy_above_hull_meV_per_atom": 16, "magnetic_order": "none"}, "notes_on_the_results": {"notes": ["The cut breaks 37.1 Ti–Ni (2.49 to 2.73 Å), 12.4 Ni–Ni (2.50 to 2.90 Å) and 12.4 Ti–Ti (2.90 to 3.18 Å) bonds per nm², for the two new faces together.", "Another cut of this face gives 2.34 J/m², as the mean of its two sides.", "Another cut of this face gives 2.36 J/m²."]}, "run_times": {"this_property": ["The learned potential PET-OMat, first guess at the structure, which DFT may not use (14 atoms): 8 s on 4 vCPUs (Intel Xeon).", "The learned potential PET-OMat, screening and relaxations of candidate slabs, 4 runs: from 83 s (at most 112 atoms, 1 face) to 4.6 min (at most 112 atoms, 13 faces) on 16 vCPUs, summing to 11 min.", "r²SCAN relaxation in a fixed cell, 6 runs (cell with vacuum): from 54 s (28 atoms, 48 k-points, 4 steps) to 3.0 min (70 atoms, 24 k-points, 7 steps) on 16 vCPUs (AMD EPYC), summing to 14 min.", "r²SCAN single point, 11 runs: from 43 s (14 atoms, 1,215 k-points) to 3.8 min (14 atoms, 1,364 k-points) on 16 vCPUs, summing to 24 min.", "Together these used 13 vCPU-hours.", "These runs were for 6 cuts of its faces together."]}}